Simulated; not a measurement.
{"formula": "RbK2ScV2O8", "space_group": "P-3m1", "property": "refractive index and optical absorption", "method": {"name": "r²SCAN by independent particles, moved to HSE06's gap, without excitons, local fields, phonons or spin–orbit coupling", "program": "dft", "known_error": "In our tests on 54 crystals with direct gaps over 1.2 eV, it missed the refractive index measured below the gap by 3% on average, while Abbe numbers were about a quarter too high, and absorption near the edge was often only half the measured."}, "notes": ["The onsets share the error of HSE06's gap. In our tests on 35 oxides of early transition metals to which it gave over 4 eV, HSE06's gap was always wider than the measured one, mostly an edge of absorption, by 1.0 eV on average.", "The remaining notes are on the crystal's structure and ground state.", "In a chromate or an alkali metal's vanadate, the gap in r²SCAN can be too wide, as four were by 15 to 23% in our tests."], "values": {"refractive_index_at_long_wavelengths": 1.87, "electronic_permittivity": 3.5, "refractive_index_at_589_nm": 1.92, "refractive_index_at_589_nm_by_polarisation": {"across c": 1.9, "along c": 1.96}, "birefringence_at_long_wavelengths": 0.059, "birefringence_at_589_nm": 0.062, "abbe_number": 27, "onset_of_direct_absorption_at_1_per_μm_eV": 4.84, "onset_above_band_gap_eV": 0.12, "onset_of_direct_absorption_at_10_per_μm_eV": 5.19, "direct_absorption_at_589_nm_per_μm": 0, "efficiency_of_an_ideal_solar_cell_0.5_μm_thick_by_direct_absorption_percent": 0.0}, "structure": {"cell": {"a": 5.773, "c": 7.53}, "sites": [["Rb", "1a", 0, 0, 0], ["K", "2d", "1/3", "2/3", 0.3104], ["Sc", "1b", 0, 0, 0.5], ["V", "2d", "1/3", "2/3", 0.7441], ["O", "2d", "1/3", "2/3", 0.963], ["O", "6i", 0.1708, 0.8292, 0.6639]], "relaxed_in": "r²SCAN", "starting_structure": "a calculated one from the Materials Project"}, "ground_state": {"method": "r²SCAN", "program": "dft", "energy_above_hull_meV_per_atom": 0, "magnetic_order": "none"}, "notes_on_the_results": {"notes": ["Every transition is moved up by 1.16 eV, which makes the least direct gap 4.81 eV, as in HSE06. The band gap in HSE06 is 4.72 eV, and without phonons nothing is absorbed between the two.", "The transition across r²SCAN's least direct gap, at Γ, is forbidden or nearly so: its Kane energy 2|p|²/m is under 0.01 eV. The first transition at that point whose mean Kane energy is 1 eV or more lies 0.10 eV higher.", "The polarisations' onsets lie close together: their spread, from where one reaches 1 per μm to where all do, is 0.01 eV.", "Up to 12 eV, the mean ε₂, smoothed by 0.1 eV, has 5 peaks, of which the lowest in energy and the most prominent are 4.1 at 5.6 eV, 5.4 at 6.6 eV, 3.8 at 8.0 eV and 4.2 at 9.3 eV."]}, "run_times": {"this_property": ["HSE06 single point with band energies (14 atoms, 36 k-points, bands at 3 k-points): 19 s on 16 vCPUs (AMD EPYC).", "r²SCAN single point with independent-particle optics (14 atoms, 100 k-points, 117 bands, k·p interpolation between the k-points): 55 s on 4 vCPUs (Intel Xeon).", "r²SCAN single point with independent-particle optics (14 atoms, 100 k-points, 1 k-point for the optics, 41 empty bands): 17 s on 4 vCPUs (Intel Xeon).", "Together these used 9.9 vCPU-minutes."]}}